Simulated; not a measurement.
{"formula": "YAgGe", "space_group": "P-62m", "property": "phonon-limited electrical resistivity", "method": {"name": "An attempt at harmonic phonons and their coupling to the electrons by linear response in r²SCAN, without spin–orbit coupling, and then at the Boltzmann equation, whose result our own script scales to the converged plasma energy", "program": "dft"}, "notes": ["The DFT code relaxed the crystal again in r²SCAN, where its volume is the same. Linear response gave its harmonic phonons and their coupling to the electrons, on a mesh that stands for a supercell 13 Å wide. The electrons' smearing of 0.4 eV, with which the phonons were calculated, can hide a weak charge-density wave. For the sums over the Fermi surface, the phonons and their coupling were interpolated onto a much denser mesh."], "caution": "Some of these results are doubtful; see the notes after them.", "structure": {"cell": {"a": 7.144, "c": 4.206}, "sites": [["Y", "3f", 0.4147, 0, 0], ["Ag", "3g", 0.7493, 0, 0.5], ["Ge", "1a", 0, 0, 0], ["Ge", "2d", "1/3", "2/3", 0.5]], "relaxed_in": "r²SCAN", "starting_structure": "a calculated one from the Materials Project"}, "values": {"resistivity_300K_microohm_cm": null}, "ground_state": {"method": "r²SCAN", "program": "dft", "energy_above_hull_meV_per_atom": 0, "magnetic_order": "none"}, "notes_on_the_results": {"notes": ["No value is given. It is a semimetal or a poor metal, with a plasma energy of 1.3 eV in r²SCAN, whose few carriers depend too much on the functional and the mesh.", "The run's numbers follow all the same. They may be far off.", "By the Boltzmann equation, phonons give a perfect crystal 73.9 μΩ cm at 300 K, as the inverse of its mean conductivity. It is 162 in the plane of a and b, and 35.4 along c.", "Carriers, in r²SCAN: a plasma energy of 1.26 eV, 0.09 states per eV per atom at the Fermi level, and a root mean square speed of 0.37 × 10⁶ m/s. The plasma energy is a root mean square over directions. It is 0.815 in the plane of a and b, and 1.86 along c.", "Scattering: λ = 0.09, and λ_tr = 0.10 with each collision counted by how much it turns the current. Half of λ_tr comes from phonons under 16.2 meV. The lifetime, by Drude's formula, is 41.7 fs.", "In μΩ cm, the resistivity is 1207 λ_tr over the square of the plasma energy in eV, times 0.96 for how fully 300 K excites the phonons, and times 0.99 for the rest: the current favours the states that scatter least, and the bands change within kT of the Fermi level. With only the temperature and the phonons' excitation changed, as in Ziman's formula, it rises by 0.358% per K at 300 K, and falls to 12.1 μΩ cm at 77 K, where that formula errs high. Half of the resistivity at 77 K comes from phonons under 13.1 meV.", "The mean free path, weighted by the current, is 17.7 nm. A square wire 8 nm wide along c, the best of three directions at right angles, would have 64.8 μΩ cm, if its walls scatter every electron diffusely. Wires in other directions may differ: in our two tests on cubic metals, they gave up to 7% more in NiAl, and about twice as much in ReO₃.", "By Drude's formula, the resistivity is scaled from the plasma energy on the Fermi surface's mesh to the converged one. The mean free path isn't scaled, and its change with the mesh isn't given. With an eighth of the points on the mesh for the Fermi surface, the resistivity comes out 5% lower, and changes by up to 6% along single directions, and the wire's differs by 4%. That is usually mostly the coarser mesh's own error, and no error bar. The full mesh's density of states is within 3% of the converged one. The phonons' own mesh wasn't refined. At q = (0, 0, 0.5) and q = (0.5, 0, 0.5) in the reciprocal axes of the cell that is given, where a distortion would double the primitive cell, the phonons are merely interpolated, so an instability there could be missed.", "The remaining notes are on the crystal's structure and ground state.", "Learned potentials relaxed some other structures of this formula and put them higher, and DFT didn't calculate them, so one may still be lower."], "on_the_method": {"known_error": "In our tests it gave 0.35 to 1.6 times the measured resistivities of 37 compounds, and typically 0.85 times. Those runs had passed the checks that this one failed."}}, "run_times": {"this_property": ["r²SCAN single point, 2 runs (9 atoms): 17 s (96 k-points) and 41 s (588 k-points) on 4 vCPUs (Intel Xeon).", "r²SCAN relaxation (9 atoms, 243 k-points, 2 steps): 22 s on 4 vCPUs (Intel Xeon).", "r²SCAN DFPT electron–phonon coupling with its ground state, Boltzmann resistivity and Eliashberg equations (9 atoms, 324 k-points, 12-point q-mesh, 6,144-point fine k- and q-mesh): 20 min on 60 vCPUs (Intel Xeon).", "Together these used 21 vCPU-hours."]}}